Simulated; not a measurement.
{"formula": "KMnP4O12", "space_group": "C2/m", "property": "lattice thermal conductivity", "of": {"temperature_K": 300}, "method": {"name": "the phonons' Boltzmann equation by relaxation times, with three-phonon and isotope scattering but none by spins, and wave-like tunnelling between branches, on forces from r²SCAN+U", "program": "The DFT code and phono3py 4.13, with our own scripts for the force constants", "known_error": "In our tests near 300 K, some in PBEsol, crystals that were too anharmonic for this method or had imaginary modes came out at 0.3 to 4 times the measured value."}, "notes": ["The crystal is taken as perfectly ordered, and any mixing of its elements on one kind of site, as in a solid solution, would usually lower the conductivity, and greatly if their masses differ widely.", "The forces are those of the antiferromagnetic state that was calculated, at 0 K. Heat that the spins carry is left out, and so is their scattering of phonons. That scattering would lower the lattice's part, above all where the spins are disordered. In our test at 300 K, MnF₂, MnO and MnTe, and NiO and Fe₂O₃ with a U, came out at 0.7 to 1.4 times their measured conductivities, but Cr₂O₃ at 3.4 times.", "An element's sites are numbered in the order in which the structure lists them.", "Wavevectors q are in the reciprocal axes of the conventional cell.", "The remaining notes are on the crystal's structure and ground state.", "In our tests on oxides, the gap in r²SCAN with a U missed measured ones by 0.5 eV on average, and was about as often too wide as too narrow.", "r²SCAN+U can choose the wrong magnetic order, or give one to a crystal that really has none."], "caution": "Some of these results are doubtful; see the notes after them.", "structure": {"cell": {"a": 16.598, "b": 12.298, "c": 5.267, "beta": 101.58}, "sites": [["K", "4i", 0.0964, 0, 0.7293], ["Mn", "4e", 0.25, 0.25, 0], ["P", "8j", 0.0763, 0.2211, 0.1735], ["P", "8j", 0.1875, 0.3807, 0.4854], ["O", "4g", 0, 0.2843, 0], ["O", "4i", 0.3481, 0, 0.5778], ["O", "8j", 0.0499, 0.1224, 0.2896], ["O", "8j", 0.106, 0.3132, 0.3858], ["O", "8j", 0.14, 0.2075, 0.0058], ["O", "8j", 0.2093, 0.3714, 0.7757], ["O", "8j", 0.2476, 0.1447, 0.6639]], "relaxed_in": "r²SCAN+U (U = 1.7 eV on Mn)", "starting_structure": "a calculated one from the Materials Cloud three-dimensional crystals database, as copied in the data set Massive Atomic Diversity"}, "values": {"conductivity_W_per_m_K": null}, "ground_state": {"method": "r²SCAN+U", "program": "dft", "energy_above_hull_meV_per_atom": 0, "magnetic_order": "antiferromagnetic"}, "notes_on_the_results": {"notes": ["The conductivity isn't settled, since the fitted force constants give imaginary phonons, among them one of 15i cm⁻¹ at the zone-boundary point q = (1, 0, 0) (in the Brillouin zone of C2/m), with 60% of its kinetic energy on O (23% on O4 and 13% on O3), 28% on P (15% on P1 and 13% on P2) and 12% on Mn, so the crystal may be unstable at 0 K in this method, though the error from the fit or the k-points can be as large in a soft mode.", "With the imaginary modes simply left out, phono3py gives 1.6 W/(m K) at 300 K, as a mean over directions, with principal values from 1.0 to 2.5. That is by relaxation times and tunnelling, and without four-phonon scattering. It may be far off, and counts as no value. In our test in DFT, five real crystals with modes of up to 110i cm⁻¹ came out at 0.3 to 1.9 times their measured conductivities.", "Its harmonic spectrum, by frozen waves, leaves it unsettled whether any mode is imaginary. The lowest came out at 9i cm⁻¹ at the zone-boundary point q = (1, 0, 0)."]}, "run_times": {"this_property": ["Drawing of randomly displaced supercells: 9 s on 4 vCPUs (AMD EPYC).", "r²SCAN+U single point, 40 runs (spin-polarised): from 62 s (216 atoms, 2 k-points) to 9.6 min (360 atoms, 4 k-points) on 16 vCPUs (AMD EPYC), summing to 2.1 h.", "PBEsol+U single point, 3 runs (72 atoms, spin-polarised): from 18 s (12 k-points) to 38 s (36 k-points) on 16 vCPUs (AMD EPYC), summing to 81 s.", "PBEsol+U search for the lowest filling of the orbitals (72 atoms, 4 k-points, spin-polarised, light settings): 43 s on 4 vCPUs (AMD EPYC).", "PBEsol+U relaxation (72 atoms, 12 k-points, spin-polarised, 8 steps): 44 s on 16 vCPUs (AMD EPYC).", "PBEsol+U single point with band energies, 2 runs (72 atoms, 36 k-points, spin-polarised): 69 s (bands at 33 k-points) and 70 s (bands at 34 k-points) on 16 vCPUs (AMD EPYC).", "PBEsol+U DFPT permittivity and Born charges with their ground state (72 atoms, 18 k-points, further k-points of its own for the field's response, spin-polarised): 2.6 min on 16 vCPUs (AMD EPYC).", "phono3py, harmonic phonons, after a fit of force constants to given forces (36 atoms, 126 q-points): 9.0 min on 16 vCPUs (Intel Xeon).", "phono3py, phonon Boltzmann transport by relaxation times with three-phonon scattering, after a fit of force constants to given forces (36 atoms, 126 q-points): 12 min on 16 vCPUs (AMD EPYC).", "Together these used 42 vCPU-hours."]}}